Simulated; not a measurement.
{"formula": "Ti3WNi2", "space_group": "P4/mmm", "property": "optical response and colour of a metal", "method": {"name": "r²SCAN", "program": "dft", "known_error": "In our tests on 21 metals, its reflectance near 633 nm missed the measured one by 4 percentage points in the median, but by 19 to 28 in copper, TiN and AuAl₂, and in an earlier test by 38 in VN."}, "notes": ["The spectrum is that of independent particles, without local fields or spin–orbit coupling. The free electrons' damping isn't calculated, but taken as 0.1 eV. The transitions between bands are smeared by 0.1 eV, and their lifetimes, which would smooth peaks and dips, are left out.", "A reflectance is a flat surface's at normal incidence, and the colour is that of its mirror reflection in daylight. They and ε are means over polarisations. The film is free-standing and has that mean ε, and the sunlight is AM1.5G. The sphere is far smaller than the wavelength, and a value for a range is a mean over photon energy.", "The lowest plasmon is taken as the first energy at which ε₁ rises through zero with an ε₂ under 2, or under 5 if that zero is sharp. The strongest peak of energy loss can lie far higher. Over 8 eV ε₁ often grazes zero, so the plasmon can be many eV wide, and another zero could have counted. Its energy hasn't been tested against measurement."], "values": {"unscreened_plasma_energy_of_free_electrons_eV": 4.5, "least_unscreened_plasma_energy_over_polarisations_eV": 3.78, "polarisation_of_plasmon_and_onset": "across c", "lowest_plasmon_eV": 14.27, "interband_onset_eV": null, "reflectance_percent": {"450 nm": 54, "550 nm": 53, "633 nm": 57, "650 nm": 57}, "permittivity_at_633_nm": {"ε1": 0.41, "ε2": 25}, "interband_ε2": {"0.5 eV": 74, "0.75 eV": 47, "1 eV": 38, "1.25 eV": 32, "1.5 eV": 27, "2 eV": 24, "3 eV": 18, "5 eV": 11}, "colour_CIELAB": {"L*": 78, "a*": 3, "b*": 0, "C*": 3}, "sunlight_absorbed_by_an_opaque_piece_percent": 40, "daylight_through_a_10_nm_film_percent": 21, "width_of_hyperbolic_range_eV": 0.0, "absorption_of_a_small_sphere_in_water_um2_per_um3": {"400 to 700 nm": 12, "700 to 1350 nm": 4.8}, "mean_interband_ε2_from_800_to_2500_nm": 40}, "structure": {"cell": {"a": 3.106, "c": 8.874}, "sites": [["Ti", "1a", 0, 0, 0], ["Ti", "2g", 0, 0, 0.3272], ["W", "1d", 0.5, 0.5, 0.5], ["Ni", "2h", 0.5, 0.5, 0.1528]], "relaxed_in": "r²SCAN", "starting_structure": "a calculated one from the Alexandria database"}, "ground_state": {"method": "r²SCAN", "program": "dft", "energy_above_hull_meV_per_atom": 67, "magnetic_order": "none"}, "notes_on_the_results": {"notes": ["The free electrons' plasma energy is 4.50 eV (4.8 across c and 3.8 along c). The plasmon is given for light polarised across c, where the crystal conducts best. That polarisation's ε₁ first rises through zero at 2.14 eV, but with an ε₂ of 19 that is too damped to count as a plasmon. The lowest zero that is sharp, or has little loss, is the plasmon at 14.27 eV.", "For light polarised across c, the ε₂ of the transitions between bands is already over 1 at 0.3 eV, the lowest energy that is looked at, so no onset is given. A clear window, in which it stays under 1 just above the plasmon, is looked for only where the plasmon lies under 5 eV.", "At 633 nm, by axis, ε is −2.0 + 22i across c and 5.2 + 30i along c.", "The absorption of a small sphere of it in water has no strong, clear peak between 0.5 and 5 eV, but rises to 46 μm² per μm³ by 5 eV. The sphere's plasmon needs ε₁ near −3.5 and a small ε₂.", "From 1.56 eV to 2.06 eV, ε₁ is negative for one polarisation and positive for another, and that is the widest of several such stretches. But to count as hyperbolic it has to be larger in size than ε₂ in both, and no such range is 0.05 eV wide. Within that stretch it comes nearest at 1.64 eV, where ε is −2.4 + 25i across c and 2.3 + 23i along c."]}, "run_times": {"this_property": ["r²SCAN single point with independent-particle optics (6 atoms, 726 k-points, 363-point k-mesh for the optics, 103 bands, k·p interpolation between the k-points): 64 s on 4 vCPUs (AMD EPYC)."]}}